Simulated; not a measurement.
{"formula": "Na2PO3F", "space_group": "P2_12_12_1", "property": "elastic stiffness", "method": {"name": "r²SCAN, from the stresses under small strains with the atoms relaxed, at 0 K", "program": "dft", "known_error": "In our tests of r²SCAN on semiconductors and insulators without moments, the bulk modulus was typically 6% from the measured one (167 crystals), and the shear modulus 4%, mostly too high (57)."}, "notes": ["The remaining notes are on the crystal's structure and ground state.", "The gap in r²SCAN is typically 20 to 30% too narrow, by our tests."], "caution": "Some of these results are doubtful; see the notes after them.", "values": {"bulk_modulus_GPa": null, "shear_modulus_GPa": null, "young_modulus_GPa": null, "poisson_ratio": null, "elastically_stable": null, "elastic_constants_GPa": null, "density_g_per_cm3": 2.72}, "structure": {"cell": {"a": 5.39, "b": 6.883, "c": 18.934}, "sites": [["Na", "4a", 0.2194, 0.0597, 0.3098], ["Na", "4a", 0.24, 0.7759, 0.1344], ["Na", "4a", 0.2306, 0.4129, 0.4628], ["Na", "4a", 0.2449, 0.2882, 0.1226], ["P", "4a", 0.198, 0.473, 0.7899], ["P", "4a", 0.2475, 0.0254, 0.968], ["O", "4a", 0.0079, 0.0378, 0.4367], ["O", "4a", 0.0251, 0.9567, 0.9262], ["O", "4a", 0.0789, 0.9475, 0.7014], ["O", "4a", 0.1882, 0.3794, 0.3392], ["O", "4a", 0.2135, 0.5214, 0.2144], ["O", "4a", 0.2252, -0.002, 0.0467], ["F", "4a", 0.1856, 0.7314, 0.3185], ["F", "4a", 0.2429, 0.2585, 0.9589]], "relaxed_in": "r²SCAN", "starting_structure": "a calculated one from the Materials Project"}, "ground_state": {"method": "r²SCAN", "program": "dft", "energy_above_hull_meV_per_atom": 15, "magnetic_order": "none"}, "notes_on_the_results": {"notes": ["A strain of about 1% moves atoms by up to 0.54 Å, too far for the stresses to be taken as linear in it, so there are no reliable elastic constants. The crystal is very soft along that motion, or unstable. Atoms of the site F2, counting that element's sites in the structure's order, move furthest, one of them roughly along [210], under the strain ε₂ = +1%, ε₅ = −1.5% (x along a and y in the plane of a and b).", "A linear fit to the stresses all the same gives, in GPa, C₁₁ = 69.4, C₁₂ = 19.1, C₁₃ = 35.2, C₂₂ = 86.4, C₂₃ = 30.8, C₃₃ = 87.2, C₄₄ = 24.1, C₅₅ = −1.3, C₆₆ = 7.5 (atoms relaxed under strains of about 1%, x along a and y in the plane of a and b). By those the crystal would be mechanically unstable, but such a fit can't show that it is. These numbers may be far off, and don't count as results."]}, "run_times": {"this_property": ["r²SCAN relaxation in a fixed cell for the elastic constants, 6 runs (56 atoms, 24 k-points): from 96 s (7 steps) to 3.6 min (9 steps) on 16 vCPUs (Intel Xeon), summing to 14 min."]}}